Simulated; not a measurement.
{"formula": "InN", "space_group": "P6_3mc", "property": "the electronic permittivity and Born charges in a chosen functional, on the same structure", "method": {"name": "the electrons' response, starting from the crystal as relaxed in r²SCAN", "program": "our DFT code", "settings": {"functional": "r2scan"}, "in_general": "Perturbation theory in the chosen functional, with no U, gives the electrons' response to a uniform field, with local fields and exchange and correlation. The structure and magnetic order stay the ground state's, so a difference between functionals is the electrons' alone. Against about 20 crystals' measurements, the mean permittivity in PBEsol was typically 10% high, in r²SCAN 4% high and in HSE06 2% off, more at narrow gaps. Our DFT code, or in a repeat VASP, gives the permittivity and the Born charges, and our own scripts impose the crystal's symmetry and the charges' sum rule, and take square roots for the indices."}, "values": {"electronic_permittivity_in_r²SCAN": null, "refractive_index_in_r²SCAN": null, "birefringence_in_r²SCAN": null}, "structure": {"cell": {"a": 3.548, "c": 5.722}, "sites": [["In", "2b", "1/3", "2/3", 0], ["N", "2b", "1/3", "2/3", 0.3794]], "relaxed_in": "r²SCAN", "starting_structure": "a measured one from the Crystallography Open Database"}, "notes_on_the_results": {"notes": ["Electronic permittivity: no result. In r²SCAN the crystal has no gap, or almost none, and so no permittivity."]}, "run_times": {"this_calculation": ["Our DFT code, r²SCAN single point (4 atoms, 847 k-points): 4 s on 4 vCPUs (Intel Xeon)."]}}